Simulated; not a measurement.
{"formula": "Sc4Cu3Au", "space_group": "Pmmm", "property": "relaxed structure and formation energy", "method": {"name": "r²SCAN", "program": "our DFT code", "known_error": "On alloys and other crystals with few anions or none in our tests, it missed measured formation enthalpies by 0.05 eV per atom and volumes by 1.5% on average. Its competing phases and elements may have used any of our builds. Put on one zero, their energies agreed within 0.13 meV per atom in nine of ten, but about one magnetic run in fifty ended in another state."}, "notes": ["A learned potential took the relaxation's first steps, and DFT finished it. No distortion of lower symmetry was looked for, except any that an order of spins or orbitals brings, so the crystal may be unstable against one.", "The values with spin–orbit coupling rest on a further run, with no atom moved. All the others leave it out. In our tests on six compounds, our DFT code and VASP differed by 0.01 eV per atom on average in the coupling's effect on the formation energy.", "The hull is built from a list of measured and predicted phases of these elements, in the same method. Most of those were relaxed by a learned potential and then loosely by DFT, which in a few left the potential's cell as it was.", "In our tests the cohesive energies of 22 transition metals missed by 0.4 eV per atom on average, and a compound carries its elements' errors in proportion.", "The states at the Fermi level are averaged over about 0.1 eV.", "A label such as Sc1 counts that element's sites, in the structure's order.", "The formation energy is relative to hcp Sc (ferromagnetic in r²SCAN, unlike the real metal; the moments lower that metal by about 40 meV per Sc atom), fcc Cu and fcc Au.", "Our list of phases has no other structure of this formula, so none was compared."], "values": {"formation_energy_eV_per_atom": -0.415, "energy_above_hull_meV_per_atom": 12, "cohesive_energy_eV_per_atom": 4.32, "band_gap_eV": 0.0, "states_at_fermi_level_per_eV_per_atom": 0.64, "unenhanced_sommerfeld_coefficient_mJ_per_K2_per_mol_of_atoms": 1.5, "density_g_per_cm3": 6.69, "volume_Å3_per_atom": 17.61, "magnetic_order": "none", "formation_energy_with_spin_orbit_eV_per_atom": -0.427, "band_gap_with_spin_orbit_eV": 0.0, "states_at_fermi_level_with_spin_orbit_per_eV_per_atom": 0.65, "dimensions_of_bonding": 3, "is_polar": false, "nearest_neighbours_Å": {"Sc–Cu": 2.77, "Sc–Au": 2.84}, "neighbours": {"Sc1": "8 Cu (4 at 2.81 and 4 at 2.84 Å) and 6 Sc (4 at 3.21 and 2 at 3.30 Å)", "Sc2": "4 Au at 2.84 Å, 4 Cu at 2.86 Å and 6 Sc (2 at 3.30 and 4 at 3.32 Å)", "Sc3": "6 Cu (2 at 2.77 and 4 at 2.84 Å), 2 Au at 2.90 Å and 6 Sc (2 at 3.21, 2 at 3.30 and 2 at 3.32 Å)", "Cu1": "8 Sc (4 at 2.77 and 4 at 2.84 Å) and 6 Cu (4 at 3.24 and 2 at 3.30 Å)", "Cu2": "8 Sc (2 at 2.81, 4 at 2.84 and 2 at 2.86 Å), 4 Cu (2 at 3.24 and 2 at 3.30 Å) and 2 Au at 3.29 Å", "Au": "8 Sc (4 at 2.84 and 4 at 2.90 Å), 4 Cu at 3.29 Å and 2 Au at 3.30 Å"}, "lowest_mixture_of_other_formulas": [{"formula": "Sc2Au", "space_group": "Pnma", "share_of_atoms": 0.375, "formation_energy_eV_per_atom": -0.715, "structure_is_from": "the Materials Project"}, {"formula": "ScCu2", "space_group": "I4/mmm", "share_of_atoms": 0.375, "formation_energy_eV_per_atom": -0.245, "structure_is_from": "the Materials Project"}, {"formula": "ScCu", "space_group": "Pm-3m", "share_of_atoms": 0.25, "formation_energy_eV_per_atom": -0.27, "structure_is_from": "the Materials Project"}], "energy_above_that_mixture_meV_per_atom": 12}, "structure": {"cell": {"a": 3.301, "b": 4.628, "c": 9.224}, "sites": [["Sc", "1a", 0, 0, 0], ["Sc", "1c", 0, 0, 0.5], ["Sc", "2r", 0, 0.5, 0.2417], ["Cu", "1f", 0.5, 0.5, 0], ["Cu", "2s", 0.5, 0, 0.2463], ["Au", "1h", 0.5, 0.5, 0.5]], "relaxed_in": "r²SCAN", "before_relaxation": {"source": "a calculated one from the Alexandria database", "space_group": "Pmmm", "cell": {"a": 3.3, "b": 4.673, "c": 9.334}, "sites": [["Sc", "1a", 0, 0, 0], ["Sc", "1c", 0, 0, 0.5], ["Sc", "2r", 0, 0.5, 0.2419], ["Cu", "1f", 0.5, 0.5, 0], ["Cu", "2s", 0.5, 0, 0.2461], ["Au", "1h", 0.5, 0.5, 0.5]]}}, "notes_on_the_results": {"notes": ["The relaxed crystal is itself among the listed phases, one from Alexandria.", "No lower state came from starting with parallel or opposed spins."]}, "run_times": {"relaxation_and_ground_state": ["The learned potential PET-MAD, first guess at the structure, which DFT may not use (8 atoms): 9 s on 4 vCPUs (Intel Xeon).", "Our DFT code, r²SCAN single point, 10 runs (8 atoms): from 10 s (216 k-points, light settings) to 24 s (216 k-points, spin-polarised, light settings) on 4 vCPUs (AMD EPYC), summing to 2.9 min.", "Our DFT code, r²SCAN single point, 2 runs (16 atoms, 108 k-points, spin-polarised, light settings): 7 to 11 s each on 16 vCPUs (AMD EPYC).", "Our DFT code, r²SCAN relaxation, 2 runs (8 atoms): 6 s (252 k-points, 5 steps) and 14 s (616 k-points, 4 steps) on 16 vCPUs (AMD EPYC).", "Our DFT code, r²SCAN single point with band energies (8 atoms, 288 k-points, bands at 269 k-points): 10 s on 16 vCPUs (AMD EPYC).", "Our DFT code, r²SCAN single point with density of states (8 atoms, 180 k-points, 1,440-point k-mesh for the density of states): 12 s on 16 vCPUs (AMD EPYC).", "Our DFT code, r²SCAN+SOC single point with density of states (8 atoms, 180 k-points, 1,440-point k-mesh for the density of states): 25 s on 16 vCPUs (AMD EPYC).", "Together these used 35 vCPU-minutes."]}}